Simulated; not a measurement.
{"formula": "NaCoF3", "space_group": "Pnma", "property": "magnetic ground state among collinear orders", "method": {"name": "r²SCAN+U (U = 2.3 eV on Co)", "program": "dft", "known_error": "On oxides and halides with a U in our tests, it told rightly whether a magnet has a net moment or is an antiferromagnet in 158 of 184, missed measured ordered moments by 0.3 μB on average, and gave an order to 10 of 11 that really have none. Its competing phases and elements may have used one too. Put on one zero, their energies agreed within 0.13 meV per atom in nine of ten, but about one magnetic run in fifty ended in another state."}, "notes": ["The moments are spins alone, and a site's is that within a sphere whose radius is about 0.4 of its atom's shortest bond.", "In our tests on five chlorides and bromides, the gap in r²SCAN with a U was up to 1.5 eV too narrow. We have tested no fluoride, whose gap may be several eV too narrow."], "caution": "Some of these results are doubtful; see the notes after them.", "structure": {"cell": {"a": 5.612, "b": 7.722, "c": 5.406}, "sites": [["Na", "4c", 0.0615, 0.25, 0.4858], ["Co", "4a", 0, 0, 0], ["F", "4c", 0.4549, 0.25, 0.6135], ["F", "8d", 0.1971, 0.5568, 0.6931]], "relaxed_in": "r²SCAN+U (U = 2.3 eV on Co)", "starting_structure": "a measured one from the Crystallography Open Database"}, "values": {"magnetic_order": "antiferromagnetic", "kind_of_order_is_decided_in_this_method": true, "net_moment_μB_per_formula_unit": 0.0, "site_moments_μB": {"Co": [2.64, -2.64]}, "list_of_orders": [{"order": "the ground state's order (spins opposed in all of the Co–Co pairs at 3.86 Å, all at 3.90 Å and none at 5.41 Å)", "energy_meV_per_magnetic_atom": -29}, {"order": "spins opposed in half of the Co–Co pairs at 3.86 Å, all at 3.90 Å and none at 5.41 Å", "energy_meV_per_magnetic_atom": -23}, {"order": "spins opposed in all of the Co–Co pairs at 3.86 Å, half at 3.90 Å and all at 5.41 Å", "energy_meV_per_magnetic_atom": -21}, {"order": "spins opposed in all of the Co–Co pairs at 3.86 Å, half at 3.90 Å and none at 5.41 Å", "energy_meV_per_magnetic_atom": -21}, {"order": "parallel spins", "energy_meV_per_magnetic_atom": 0}]}, "measured": ["The measured magnetic order is antiferromagnetic, at 4 K, by neutron diffraction, on a powder (Crawford et al., arXiv:2504.03410, 2025).", "The measured ordered moment of its Co atoms is 2.89 μB, at 4 K, by neutron diffraction, on a powder (Crawford et al., arXiv:2504.03410, 2025).", "A real order can be non-collinear, or repeat over a longer distance than any of the few arrangements that are calculated.", "An ordered moment that is measured by neutrons includes the orbital part, and in an antiferromagnet is lowered by zero-point fluctuations of the spins, while a calculated one is the spin within a sphere."], "ground_state": {"method": "r²SCAN+U", "program": "dft", "energy_above_hull_meV_per_atom": 0}, "notes_on_the_results": {"notes": ["By their coarse meshes of k-points, the list's energies can be several meV off.", "Spins are opposed in all of the Co–Co pairs at 3.86 Å and in all at 3.90 Å. The spins form alternating (110) layers, 2.3 Å apart. The pairs that F bridges at over 140° are Co–F–Co at 3.86 Å (142°) and 3.90 Å (145°), all opposed.", "This is the lowest state found from 18 collinear starts. The list's distances and energies, per Co, are from rougher runs with fewer k-points, on the structure relaxed from parallel spins. With the full k-points, and relaxed only where that promised a gain, this state lies 29 meV per Co below parallel spins. Relaxing this order promised next to no gain, so its structure is the one to which the parallel start relaxed. The list leaves out further states, from −16.5 up.", "The electrons with a U may settle in several states, and this is the lowest that a search found in this cell."]}}